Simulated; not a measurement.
{"formula": "Tl2AgCrCl6", "space_group": "C2/m", "property": "magnetic ordering temperature, exchange couplings and magnons", "method": {"name": "r²SCAN+U+rVV10 (U = 1 eV on Cr) fit to collinear orders' energies, with a classical Monte Carlo", "program": "The DFT code and UppASD 6.0.2", "known_error": "On oxides and fluorides with a U it was mostly too low, and came within a quarter of the measured ordering temperature for 7 of 9 in our first test but only 1 of 11 in a second, where it gave 0.1 to 2 times the measured one, and it was far too high for a ferromagnetic iodide."}, "notes": ["These values belong to the calculated collinear order, which may well not be the real one, and another order would have others.", "The couplings are from the energies of collinear orders, with the relaxed crystal held. 14 runs were made, in cells of up to 40 atoms. The k-meshes have 12 to 24 points.", "The Curie–Weiss temperature is much rougher than an ordering temperature, and can have the wrong sign where couplings compete.", "With the same couplings, quantum spins S would have mean-field and Curie–Weiss temperatures (S + 1)/S times as large as these classical ones.", "With a U the couplings and magnons may still be too strong. Classical spins order too low, which can hide that in the temperature.", "The values leave out spin–orbit coupling.", "The remaining notes are on the crystal's structure and ground state.", "In our tests on five chlorides and bromides, the gap in r²SCAN with a U was up to 1.5 eV too narrow.", "r²SCAN+U+rVV10 can choose the wrong magnetic order, or give one to a crystal that really has none."], "caution": "Some of these results are doubtful; see the notes after them.", "values": {"neel_temperature_K": null}, "structure": {"cell": {"a": 12.111, "b": 6.96, "c": 7.17, "beta": 125.73}, "sites": [["Tl", "4i", 0.25, 0, 0.7472], ["Ag", "2a", 0, 0, 0], ["Cr", "2d", 0, 0.5, 0.5], ["Cl", "4i", 0.2642, 0, 0.2083], ["Cl", "8j", 0.0302, 0.2614, 0.2996]], "relaxed_in": "r²SCAN+U+rVV10 (U = 1 eV on Cr)", "starting_structure": "a calculated one from the Open Quantum Materials Database"}, "ground_state": {"method": "r²SCAN+U+rVV10", "program": "dft", "energy_above_hull_meV_per_atom": 4, "magnetic_order": "antiferromagnetic"}, "notes_on_the_results": {"notes": ["The fit is too poor for any of the figures below to be given as a value. Such a misfit comes from couplings of more than two spins, from orbitals that are filled differently in different orders, or from longer couplings than could be fitted.", "They are fitted to E = −Σ J e·e over pairs of unit vectors, so a positive J favours parallel spins. There are 4 couplings, out to 7.2 Å, which take in those of longer bonds. Of the couplings, 1 is too small to tell from none, and taken as none. The fit misses the energies by 0.63 meV per spin, where those energies span 4.3 meV per spin. The spins are Cr 3.0 μB, by the orders' net moments.", "The chief couplings in meV, each with the first atom's number of such neighbours and how their spins lie: Cr–Cr −0.69 (2 at 6.96 Å, opposed), −0.50 (4 at 6.98 Å, half opposed), −0.57 (4 at 7.03 Å, half opposed).", "All of one atom's couplings add up to: Cr +1.37 meV. In such a sum each counts as positive where it favours this order. In the model, parallel spins lie 3.5 meV per spin above this order, with the structure held.", "Cooled in UppASD, the model ends in a spiral or canted state, 0.84 meV per spin below this order. That gain is 55.0% of the cooled state's energy. In that state the Cr–Cr pairs at 6.98 Å that are parallel in this order have a mean cosine of −0.77, and the Cr–Cr pairs at 7.03 Å that are parallel in this order have a mean cosine of −0.77. The gain is under twice what the fit misses its own energies by, so it doesn't show which state is really lower.", "In a classical Monte Carlo (UppASD) the cooled state orders at 7.0 K, against 12 K in mean field. That state isn't the collinear order that was calculated. The Curie–Weiss temperature is −22 K for these classical spins."]}, "run_times": {"this_property": ["r²SCAN+U+rVV10 single point, 14 runs (spin-polarised): from 5 s (20 atoms, 24 k-points) to 33 s (40 atoms, 12 k-points) on 16 vCPUs, summing to 4.2 min.", "UppASD, classical Heisenberg Monte Carlo temperature scan with the model's ground state (2 spins and 10 couplings per cell, supercells of some thousands of spins): 44 s on 16 vCPUs (AMD EPYC).", "Together these used 80 vCPU-minutes."]}}